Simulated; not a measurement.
{"formula": "Na3OsN3", "space_group": "Cmcm", "property": "relaxed structure and formation energy", "method": {"name": "r²SCAN", "program": "dft", "known_error": "On compounds other than oxides and halides in our tests, it missed measured formation enthalpies by 0.06 eV per atom and volumes by 1.6% on average. Its competing phases and elements may have used any of our builds. Put on one zero, their energies agreed within 0.13 meV per atom in nine of ten, but about one magnetic run in fifty ended in another state."}, "notes": ["A learned potential took the relaxation's first steps, and DFT finished it. No distortion of lower symmetry was looked for, except any that an order of spins or orbitals brings, so the crystal may be unstable against one.", "The values with spin–orbit coupling rest on a further run, with no atom moved. All the others leave it out.", "The hull is built from a list of measured and predicted phases of these elements, in the same method. Most of those were relaxed by a learned potential and then loosely by DFT, which in a few left the potential's cell as it was.", "In our tests the cohesive energies of 22 transition metals missed by 0.4 eV per atom on average, and a compound carries its elements' errors in proportion.", "A label such as Na1 counts that element's sites, in the structure's order.", "The formation energy is relative to bcc Na, hcp Os and N₂ molecules.", "One of its competing phases is an azide, and r²SCAN makes azides too stable beside N₂. In our tests without dispersion, 11 metal azides all came out below their measured formation enthalpies (Gray and Waddington, 1956, Proc. R. Soc. Lond. A 235, 106), by 0.5 to 1.1 eV for each N₃ group. So an azide can seem stable though the real one would release energy by giving off N₂.", "The gap in r²SCAN is typically 20 to 30% too narrow, by our tests."], "values": {"formation_energy_eV_per_atom": -0.265, "energy_above_hull_meV_per_atom": 0, "cohesive_energy_eV_per_atom": 3.94, "band_gap_eV": 2.26, "gap_is_direct": false, "least_direct_gap_eV": 2.29, "density_g_per_cm3": 4.49, "volume_Å3_per_atom": 15.93, "magnetic_order": "none", "formation_energy_with_spin_orbit_eV_per_atom": -0.264, "band_gap_with_spin_orbit_eV": 2.26, "least_direct_gap_with_spin_orbit_eV": 2.28, "dimensions_of_bonding": 3, "is_polar": false, "nearest_neighbours_Å": {"Os–N": 1.75, "Na–N": 2.44}, "neighbours": {"Na1": "5 N (1 at 2.46, 2 at 2.55 and 2 at 2.65 Å) [NaN₅ square pyramid]", "Na2": "5 N (4 at 2.44 to 2.55 and 1 at 2.97 Å)", "Os": "3 N (2 at 1.75 and 1 at 1.76 Å) [OsN₃ trigonal plane]", "N1": "1 Os at 1.76 Å and 5 Na (2 at 2.45, 1 at 2.46 and 2 at 2.55 Å)", "N2": "1 Os at 1.75 Å and 5 Na (4 at 2.44 to 2.65 and 1 at 2.97 Å)"}, "shortest_distances_of_other_pairs_Å": {"Na–Os": 3.15, "Na–Na": 3.31}, "lowest_mixture_of_other_formulas": [{"formula": "Na4OsN3", "space_group": "Cc", "share_of_atoms": 0.762, "formation_energy_eV_per_atom": -0.22, "structure_is_by_analogy": true}, {"formula": "NaN3", "space_group": "C2/m", "share_of_atoms": 0.191, "formation_energy_eV_per_atom": -0.13, "structure_is_from": "the Materials Project"}, {"formula": "Os", "share_of_atoms": 0.048}], "energy_above_that_mixture_meV_per_atom": -73}, "structure": {"cell": {"a": 8.359, "b": 10.524, "c": 5.069}, "sites": [["Na", "4c", 0, 0.1029, 0.25], ["Na", "8g", 0.2083, 0.3904, 0.25], ["Os", "4c", 0, 0.7015, 0.25], ["N", "4c", 0, 0.8688, 0.25], ["N", "8g", 0.184, 0.6214, 0.25]], "relaxed_in": "r²SCAN", "before_relaxation": {"source": "a guess, made by putting other elements into another crystal's structure, and relaxing or resizing it with learned potentials", "space_group": "Cmcm", "cell": {"a": 8.451, "b": 10.535, "c": 5.086}, "sites": [["Na", "4c", 0, 0.1009, 0.25], ["Na", "8g", 0.2107, 0.3897, 0.25], ["Os", "4c", 0, 0.7011, 0.25], ["N", "4c", 0, 0.8693, 0.25], ["N", "8g", 0.1838, 0.6216, 0.25]]}}, "notes_on_the_results": {"notes": ["Through its 5 N, Na1 shares edges with 8 Na, and corners with 4 Na (Na–N–Na 77 to 167°) and 5 Os. Through its 5 N, Na2 shares edges with 7 Na and 1 Os, and corners with 6 Na (Na–N–Na 77 to 169°) and 3 Os. Through its 3 N, Os shares edges with 2 Na, and corners with 11 Na.", "Learned potentials relaxed some other structures of this formula and put them higher, and DFT didn't calculate them. The nearest is in space group C2/m, and is estimated to lie about 75 meV per atom higher.", "The relaxed crystal is itself among the listed phases, one built by analogy with a form of Ca₃OsN₃.", "No moments survive from a start with parallel spins.", "The band gap is indirect, from a point near k = (0, 0.62, 0) to a point near k = (0.75, 0, 0). At their nearest, the two edges' k-points lie 0.29 Å⁻¹ apart. The least direct gap lies at the zone-boundary point k = (0, 1, 0). Here k is in the reciprocal axes of the conventional cell."]}, "run_times": {"relaxation_and_ground_state": ["The learned potential PET-MAD, first guess at the structure, which DFT may not use (14 atoms): 13 s on 4 vCPUs (Intel Xeon).", "r²SCAN single point, 3 runs (14 atoms): from 13 s (32 k-points) to 22 s (48 k-points, spin-polarised) on 4 vCPUs (Intel Xeon), summing to 52 s.", "r²SCAN relaxation (14 atoms, 48 k-points, 5 steps): 17 s on 4 vCPUs (Intel Xeon).", "r²SCAN single point with band energies (14 atoms, 48 k-points, bands at 71 k-points): 8 s on 16 vCPUs (Intel Xeon).", "r²SCAN single point with band energies (14 atoms, 48 k-points, bands at 18 k-points): 12 s on 4 vCPUs (Intel Xeon).", "r²SCAN+SOC single point with band energies (14 atoms, 32 k-points, bands at 13 k-points): 12 s on 16 vCPUs (Intel Xeon).", "Together these used 12 vCPU-minutes."]}}